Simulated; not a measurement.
{"formula": "Cu2MgSnTe4", "space_group": "I-4", "property": "surface energy and band edges", "of": {"face": "(0 0 1)", "terminations": ["2 Te, with CuMg at 1.52 Å beneath it as cut", "CuSn, with 2 Te at 1.57 Å beneath it as cut"]}, "method": {"name": "r²SCAN+rVV10 on a slab", "program": "dft"}, "notes": ["The cut breaks 5.2 Cu–Te (2.58 Å) and 5.2 Sn–Te (2.80 Å) bonds per nm², for the two new faces together.", "The slab's two sides differ, so its energy and stress are their means, and any pair of numbers is in the order of the terminations.", "The slab is bare and stoichiometric. A learned potential (PET-OMat) chose its cut.", "The values leave out spin–orbit coupling.", "The remaining notes are on the crystal's structure and ground state.", "The ground state's two gaps alone don't show whether spin–orbit coupling has inverted the bands.", "r²SCAN+rVV10 puts Cu's and Ag's filled d levels too high, so such a compound's gap is typically 0.6 to 1.1 eV too narrow, and can close.", "With spin–orbit coupling a gap in r²SCAN+rVV10 is usually too narrow, unless the bands are inverted, so it needn't be nearer the real one than the gap without."], "caution": "Some of these results are doubtful; see the notes after them.", "values": {"mean_surface_energy_J_per_m2": null, "ionisation_energy_eV": null, "electron_affinity_eV": null}, "structure": {"cell": {"a": 6.178, "c": 12.358}, "sites": [["Cu", "2a", 0, 0, 0], ["Cu", "2c", 0, 0.5, 0.25], ["Mg", "2b", 0, 0, 0.5], ["Sn", "2d", 0, 0.5, 0.75], ["Te", "8g", 0.2196, 0.2509, 0.1233]], "relaxed_in": "r²SCAN+rVV10", "starting_structure": "a calculated one from the Open Quantum Materials Database", "slab": {"atoms": 32, "thickness_A": 24.7, "surface_cell": {"a": 6.18, "b": 6.18, "gamma": 90.0}}}, "ground_state": {"method": "r²SCAN+rVV10", "program": "dft", "energy_above_hull_meV_per_atom": 30, "magnetic_order": "none"}, "notes_on_the_results": {"notes": ["As cut, the slab seems to have an electric field inside, from a polar cut or from charge that passes between its sides, and it wasn't relaxed. Another termination of this face needn't have one. Such a field tilts a slab's levels, and makes its energy depend on its thickness. So its figures are unreliable, and none is given as a value."], "on_the_method": {"known_error": "None applies, since it gives no value."}}, "run_times": {"this_property": ["The learned potential PET-OMat, first guess at the structure, which DFT may not use (8 atoms): 7 s on 4 vCPUs (AMD EPYC).", "The learned potential PET-OMat, screening and relaxations of candidate slabs, 5 runs (at most 128 atoms): from 56 s (1 face) to 3.6 min (14 faces) on 16 vCPUs, summing to 9.4 min.", "r²SCAN+rVV10 single point, 44 runs: from 15 s (16 atoms, 90 k-points) to 6.3 min (80 atoms, 32 k-points, cell with vacuum) on 16 vCPUs, summing to 67 min.", "r²SCAN+rVV10 single point, 5 runs (8 atoms): from 22 s (140 k-points) to 40 s (150 k-points) on 4 vCPUs, summing to 2.5 min.", "r²SCAN+rVV10 relaxation in a fixed cell, 14 runs (cell with vacuum): from 26 s (24 atoms, 9 k-points, 5 steps) to 7.3 min (80 atoms, 15 k-points, 11 steps) on 16 vCPUs, summing to 29 min.", "r²SCAN+rVV10 single point with band energies, 2 runs (bands at 17 k-points, cell with vacuum): 2.5 min (40 atoms, 45 k-points) and 3.8 min (64 atoms, 15 k-points) on 16 vCPUs (AMD EPYC).", "r²SCAN+rVV10 single point with band energies (8 atoms, 75 k-points, bands at 1 k-point): 11 s on 4 vCPUs (AMD EPYC).", "HSE06 single point with band energies (8 atoms, 75 k-points, bands at 2 k-points): 18 s on 16 vCPUs (AMD EPYC).", "HSE06 single point (8 atoms, 75 k-points): 53 s on 16 vCPUs (AMD EPYC).", "HSE06 single point with band energies (8 atoms, 75 k-points, bands at 3 k-points): 40 s on 16 vCPUs (AMD EPYC).", "HSE06 single point, 5 runs (cell with vacuum): from 1.7 min (24 atoms, 9 k-points) to 7.9 min (48 atoms, 6 k-points) on 16 vCPUs (AMD EPYC), summing to 21 min.", "Together these used 36 vCPU-hours.", "These runs were for 9 cuts of its faces together."]}}